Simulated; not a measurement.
{"formula": "CoSnS", "space_group": "P2_1/c", "property": "Bader charges", "method": {"name": "r²SCAN, with Bader's analysis of the density", "program": "our DFT code", "known_error": "In our tests on over 100 crystals, our DFT code's and VASP's mean charges of an element differed by 0.01 e in the median, and by about 0.3 e at most, in perchlorates, where our DFT code's match a calculation with all the electrons."}, "notes": ["A Bader charge is not an oxidation state: in a salt it's usually smaller, and in an alloy it also counts how the atoms share the space.", "Our own script averages the atoms' charges, and gives any maximum of the density on a bond between two like atoms of a non-metal or metalloid to those atoms.", "The values leave out spin–orbit coupling.", "The remaining notes are on the crystal's structure and ground state.", "r²SCAN puts the magnetic metals Cr, Fe and Co too low in energy beside many of their compounds, so this crystal's energy above the hull may be too high."], "caution": "The crystal's structure or ground state is in some doubt; see the notes after the results.", "values": {"mean_charges_e": {"Co": 0.1, "Sn": 0.66, "S": -0.76}, "mean_basin_volumes_Å3": {"Co": 11.7, "Sn": 19.6, "S": 18.3}}, "structure": {"cell": {"a": 6.027, "b": 5.924, "c": 6.02, "beta": 112.75}, "sites": [["Co", "4e", 0.1923, 0.0201, 0.192], ["Sn", "4e", 0.3534, 0.6351, 0.1282], ["S", "4e", 0.1436, 0.1373, 0.8278]], "relaxed_in": "r²SCAN", "starting_structure": "a guess, made by putting other elements into another crystal's structure, and relaxing or resizing it with learned potentials"}, "ground_state": {"method": "r²SCAN", "program": "our DFT code", "energy_above_hull_meV_per_atom": 4, "magnetic_order": "none"}, "notes_on_the_results": {"notes": ["The remaining notes are on the crystal's structure and ground state.", "An estimate puts this formula's other structure higher. It rests on a stored DFT result in our DFT code's r²SCAN+rVV10, shifted by a fit to the scale of our DFT code's r²SCAN. Only the shift depends on a structure that a learned potential relaxed.", "In r²SCAN, a gap as narrow as this crystal's is often half the real one, or less."]}, "run_times": {"this_property": ["Our DFT code, r²SCAN single point with Bader charges (12 atoms, 192 k-points): 43 s on 4 vCPUs (AMD EPYC)."]}}